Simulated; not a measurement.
{"formula": "Nb2RuAu", "space_group": "P4/mmm", "property": "electric field gradients and quadrupole couplings", "method": {"name": "r²SCAN", "program": "dft", "known_error": "These runs use's own PAW data, which differ from the ground state's."}, "notes": ["The gradients are for atoms at rest. Vzz is the tensor's principal value of largest size. A coupling is the size of eQVzz/h, for the isotope's tabulated quadrupole moment Q (Stone, IAEA, INDC(NDS)-0833, 2021).", "Spin–orbit coupling is left out, which can move the gradients at and beside Au. In our tests it moved some heavy elements' by next to nothing, and Bi's in Bi₂Se₃ by over half."], "caution": "Some of these results are doubtful; see the notes after them.", "values": {"sites": {"Nb": {"Vzz_1e21_V_per_m2": 1.81, "asymmetry": 0.0, "isotope": "93Nb", "quadrupole_coupling_size_MHz": 14.0, "highest_NQR_line_MHz": 2.34}, "Ru": {"Vzz_1e21_V_per_m2": 7.4, "asymmetry": 0.0, "isotope": "101Ru", "quadrupole_coupling_size_MHz": 82.4, "highest_NQR_line_MHz": 24.7}, "Au": {"Vzz_1e21_V_per_m2": -8.99, "asymmetry": 0.0, "Vzz_axis": "along c", "isotope": "197Au", "quadrupole_coupling_size_MHz": 119, "highest_NQR_line_MHz": 59.5}}}, "structure": {"cell": {"a": 2.913, "c": 7.842}, "sites": [["Nb", "2g", 0, 0, 0.2271], ["Ru", "1c", 0.5, 0.5, 0], ["Au", "1d", 0.5, 0.5, 0.5]], "relaxed_in": "r²SCAN", "starting_structure": "a calculated one from the Alexandria database"}, "ground_state": {"method": "r²SCAN", "program": "dft", "energy_above_hull_meV_per_atom": 69, "magnetic_order": "none"}, "notes_on_the_results": {"notes": ["By Löwdin's projections in the DFT code, Au's d orbitals hold 9.57 electrons, and dxy + dx²−y² − (dxz + dyz)/2 − dz² is +0.04, with z along the axis of Vzz. These counts move charge from anions to cations, so they compare only between sites with like neighbours, and to about 0.03 electron. A positive imbalance makes Vzz more positive, but uneven p orbitals, which aren't counted, often outweigh it.", "The gradient at Au is less sure than the known error says. Those of linear gold(I) were 11 to 38% too small, and those of square-planar gold(III) up to 1.9 mm/s off, most of all where the measured one is near zero.", "At Nb and Ru, a coarser mesh of k-points may change the gradient by up to a quarter, or by 0.04 × 10²¹ V/m² where it is small."]}, "run_times": {"this_property": ["r²SCAN single point with electric field gradients (4 atoms, 14,580 k-points): 36 s on 4 vCPUs (AMD EPYC).", "r²SCAN single point with electric field gradients on a coarser k-mesh as a check (4 atoms, 5,600 k-points): 57 s on 4 vCPUs (Intel Xeon).", "r²SCAN single point (4 atoms, 3,072 k-points): 30 s on 4 vCPUs (Intel Xeon).", "Together these used 8.2 vCPU-minutes."]}}